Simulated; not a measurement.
{"formula": "Ti2Bi", "space_group": "I4/mmm", "property": "phonon-limited electrical resistivity", "method": {"name": "An attempt at harmonic phonons and their coupling to each spin's electrons by linear response in PBEsol, without spin–orbit coupling", "program": "dft", "known_error": "It leaves out magnons and disorder of the spins, and in our tests it gave 0.24 to 0.79 times the measured resistivities of seven magnets that are ordered at 300 K, and Fe's current a polarisation of 21%, against 77% measured in a film (arXiv:2412.20531)."}, "notes": ["It's in PBEsol since the DFT code's linear response in r²SCAN doesn't take magnets.", "The remaining notes are on the crystal's structure and ground state.", "r²SCAN can give a metal moments that are too large, or that the real one lacks, and can choose the wrong order."], "structure": {"cell": {"a": 4.329, "c": 13.799}, "sites": [["Ti", "4c", 0, 0.5, 0], ["Ti", "4e", 0, 0, 0.1312], ["Bi", "4e", 0, 0, 0.3505]], "relaxed_in": "r²SCAN", "starting_structure": "a calculated one from the Materials Project"}, "values": {"resistivity_300K_microohm_cm": null}, "ground_state": {"method": "r²SCAN", "program": "dft", "energy_above_hull_meV_per_atom": 0, "magnetic_order": "antiferromagnetic"}, "notes_on_the_results": {"notes": ["No value is given. PBEsol loses its moments, so the response would be of another state than the ground state's. Either state may be the real one."]}, "run_times": {"this_property": ["PBEsol single point, 2 runs (12 atoms): 14 s (36 k-points, spin-polarised) and 19 s (420 k-points) on 4 vCPUs (AMD EPYC).", "PBEsol single point (12 atoms, 420 k-points, spin-polarised): 21 s on 16 vCPUs (AMD EPYC).", "PBEsol relaxation, 2 runs (12 atoms): 8 s (160 k-points, 3 steps) and 42 s (144 k-points, spin-polarised, 10 steps) on 16 vCPUs.", "Together these used 21 vCPU-minutes."]}}